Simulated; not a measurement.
{"formula": "CaYGa2", "space_group": "Amm2", "property": "orbital make-up of the electronic states", "method": {"name": "r²SCAN, with Löwdin's projections of the states", "program": "our DFT code", "known_error": "In our tests on 61 crystals, our DFT code and VASP agreed within 0.05 eV on a centre and 1 point on a share nine times in ten, but another choice of orbitals often changes a share by 10 to 60% of itself, and typically moves a centre by 0.1 eV, or by 0.3 for an early metal's d and 0.7 for a metal's p."}, "notes": ["Our DFT code projects the states on free atoms' orbitals, made orthogonal by Löwdin's method, and our own script averages over energy, so counts and shares are approximate.", "A shell's centre is the mean energy of the middle 80% of its filled states, over all its element's atoms, and its marks are the means around their 10% and 90% points. Its count includes its share of the bonds, so a formally empty shell has one too.", "Energies are from the Fermi level, and states are counted down to −17 eV. A shell may have gaps between its marks, so its centre is a mean and needn't be a level. Weight in a distant band can pull a mark far out, and the centre too.", "Densities of states are of both spins, and are converged to about 5%, except beside narrow peaks and in dips. Those at the Fermi level are averaged over about 0.1 eV, so beside a steep edge they take in its tail.", "The rest of the states lies in shells that aren't named, such as most elements' outer s, or in no orbital, as between the atoms. Most metals' empty p shells aren't projected on, so their neighbours' counts and shares take in part of that weight.", "The empty d shell of Ca is projected on for the shares, and not for the counts.", "The d shells of Ca and Y are wide enough to take in part of the neighbours' states, so their weight in the filled states and at the Fermi level can be too high."], "values": {"filled_shells": {"Y 4d": {"electrons_per_atom": 1.9, "centre_eV": -1.51, "lower_mark_eV": -5.5, "upper_mark_eV": -0.2}, "Ga 4s": {"electrons_per_atom": 1.2, "centre_eV": -5.96, "lower_mark_eV": -8.0, "upper_mark_eV": -2.8}, "Ga 4p": {"electrons_per_atom": 2.7, "centre_eV": -1.59, "lower_mark_eV": -5.2, "upper_mark_eV": -0.3}}, "states_at_the_fermi_level_per_eV_per_atom": 0.42, "mean_states_per_eV_per_atom_in_ranges_from_the_fermi_level": {"−1.5 to 0 eV": 0.8, "−0.3 to 0 eV": 0.85, "0 to 0.3 eV": 0.32, "0 to 1.5 eV": 0.53}, "shares_at_the_fermi_level_percent": {"Ga 4p": 45, "Y 4d": 34, "Ca 3d": 16, "Ga 4s": 1, "the rest": 3}, "states_at_the_fermi_level_per_eV_per_atom_of_its_element": {"Ca 3d": 0.27, "Y 4d": 0.56, "Ga 4s": 0.01, "Ga 4p": 0.38}}, "structure": {"cell": {"a": 4.156, "b": 4.341, "c": 11.03}, "sites": [["Ca", "2a", 0, 0, 0], ["Y", "2b", 0.5, 0, 0.2785], ["Ga", "2a", 0, 0, 0.7152], ["Ga", "2b", 0.5, 0, 0.5728]], "relaxed_in": "r²SCAN", "starting_structure": "a calculated one from the Open Quantum Materials Database"}, "ground_state": {"method": "r²SCAN", "program": "our DFT code", "energy_above_hull_meV_per_atom": 23, "magnetic_order": "none"}, "notes_on_the_results": {"notes": ["Within 1.5 eV of the Fermi level the density of states, per eV and atom and averaged over about 0.1 eV, is highest (1.11) at −0.35 eV. It stays above half of that from −1.03 to −0.03 eV. Within 1.5 eV of the Fermi level it is lowest (0.31) at +0.15 eV."]}, "run_times": {"this_property": ["Our DFT code, r²SCAN single point with density of states, 2 runs (4 atoms, 9×9×9 k-mesh, 16×16×16 k-mesh for the density of states): 22 to 24 s each on 16 vCPUs (AMD EPYC).", "Of these, the runs added for the analysis of the shells (methods run: r²SCAN) used 5.9 vCPU-minutes.", "Of these, the runs added for the analysis of the Fermi level (methods run: r²SCAN) used 6.4 vCPU-minutes.", "A calculation may also rest on runs that weren't added for it."]}}